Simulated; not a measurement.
{"formula": "LuPtSb", "space_group": "F-43m", "property": "electronic permittivity and Born charges", "method": {"name": "HSE06 perturbation theory, with the ions held, on the structure from r²SCAN", "program": "dft", "known_error": "In our tests of HSE06 on 19 crystals without moments, the electronic permittivity was typically 2% from the measured one, and at worst 35% too low."}, "notes": ["The indices and the reflectance, at normal incidence, hold well below the gap and above the vibrations, and the polarisability is by Clausius and Mossotti's relation.", "The structure's stability wasn't tested in HSE06.", "The remaining notes are on the crystal's structure and ground state.", "With spin–orbit coupling a gap in r²SCAN is usually too narrow, so it needn't be nearer the real one than the gap without."], "caution": "Some of these results are doubtful; see the notes after them.", "values": {"electronic_permittivity": 16.9, "refractive_index": 4.11, "principal_refractive_indices": [4.114, 4.114, 4.114], "birefringence": 0.0, "reflectance_below_the_gap": 0.371, "electronic_polarisability_Å3_per_formula_unit": 13.8, "electronic_permittivity_tensor": [[16.9, 0, 0], [0, 16.9, 0], [0, 0, 16.9]], "born_charges_e": [{"site": "Lu", "mean": 1.99}, {"site": "Pt", "mean": -2.01}, {"site": "Sb", "mean": 0.02}]}, "structure": {"cell": {"a": 6.494}, "sites": [["Lu", "4a", 0, 0, 0], ["Pt", "4c", 0.25, 0.25, 0.25], ["Sb", "4b", 0.5, 0.5, 0.5]], "relaxed_in": "r²SCAN", "starting_structure": "a calculated one from the Materials Project"}, "ground_state": {"method": "r²SCAN", "program": "dft", "energy_above_hull_meV_per_atom": 0, "magnetic_order": "none"}, "notes_on_the_results": {"notes": ["Where the gap without exact exchange is narrow or closed, as it is here, HSE06's electronic permittivity can be far off.", "Spin–orbit coupling closes the gap in r²SCAN, so these values, which leave it out, may be far off.", "The remaining notes are on the crystal's structure and ground state.", "Without spin–orbit coupling, a narrow gap in r²SCAN of a compound of Sb, Te, Hg or Tl can be too wide as well as too narrow."]}, "run_times": {"this_property": ["HSE06 single point (3 atoms, 5×5×5 k-mesh): 9 s on 16 vCPUs (AMD EPYC).", "HSE06 DFPT permittivity and Born charges with their ground state (3 atoms, 5×5×5 k-mesh, 8×8×8 non-uniform k-mesh for the field's response in a reduced basis, 3×3×3 k-mesh for the exact exchange in that response): 2.0 min on 16 vCPUs (AMD EPYC).", "Together these used 35 vCPU-minutes."]}}